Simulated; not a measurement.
{"material": "amorphous Ti₀.₉Ba₀.₁O₁.₆₃N₀.₁₈ on 4H-SiC", "family": "amorphous insulators on GaN and silicon carbide", "design": {"channel": "4H-SiC", "host": "Ti", "guest": "Ba", "share": 0.1, "nitrogen": 0.1}, "what": "one cell of amorphous Ti₀.₉Ba₀.₁O₁.₆₃N₀.₁₈", "formula": "Ba4Ti33N6O61", "method": "Quenched from the melt with the learned potential PET-MAD, which also gave the vibrations, and relaxed with its cell in r²SCAN (our DFT code). The gap with vibrations is from one snapshot, so its difference from the gap at rest is noisy. A gap is at Γ. It passes over one filled level for every 20 anions, and up to as many empty ones that are spread over fewer than ten atoms. The optical permittivity is from r²SCAN in VASP.", "check_against_measurements": {"summary": "Barriers for holes were compared with 18 photoemission values from three groups, mostly of simple oxides on GaN. A change of insulator within one group's values was 0.63 eV off, against 1.03 eV for predicting no change, but among the metal oxides alone it was hardly better than predicting no change. Barriers for electrons failed the same check (1.6 eV off, no better than no change), and oxynitrides, the interface's own dipole and the other properties are unchecked.", "properties": {"barrier for holes": {"bar": "missed, with an error in a change of 0.63 eV, where 0.5 was allowed and predicting no change gives 1.03", "least_change_taken_as_resolved": "0.65 eV"}}, "failed": {"barrier for electrons": "an error in a change of 1.63 eV, against a bar of 0.50 and 1.60 for predicting no change"}}, "known_limit": "Against 12 measured cases on GaN and SiC, ten of this method's conduction edges were within about 0.8 eV, as often high as low. MgO's was about 3 eV too low, and that of an oxide of Al and Ti 1.5 eV too high. So a change in the barrier for electrons between insulators was no better than predicting none.", "caveats": ["By our own rule, a cell is partly crystallised if its cations' strongest Bragg peak is over half a perfect crystal's. Glassy ones have 0.15 to 0.4 of it, and some lie between.", "The hybrid's gaps of these glasses can miss those of real films by about 2 eV either way. Silica's is 9.9 eV against a measured 8.9 (Afanas'ev and Stesmans, 2000), and MgO's barriers on GaN are 2.3 eV for holes and 0.1 for electrons, against a measured 1.2 and 2.8 (Supardan and colleagues, 2019)."], "quench_ps": 14.4, "partly_crystallised": false, "gap_ev": {"r2scan": 2.794, "hse06": 3.815, "dielectric_dependent_pbe0": 4.196, "dielectric_dependent_pbe0_with_vibrations": 3.874}, "cations": {"Ba": {"anions_around": 7.5, "median_bond_angstrom": 2.832}, "Ti": {"anions_around": 5.303, "median_bond_angstrom": 1.93}}, "largest_force_left_ev_angstrom": 0.105, "structure_from_learned_potential": {"lattice_angstrom": [[11.457, 0.0, 0.0], [0.0, 11.457, 0.0], [0.0, 0.0, 11.457]], "sites_fractional": [["O", 0.117, 0.2095, 0.121], ["Ti", 0.812, 0.3722, 0.2386], ["Ti", 0.4227, 0.81, 0.2685], ["Ti", 0.0273, 0.7201, 0.4321], ["O", 0.4582, 0.1743, 0.7504], ["O", 0.2876, 0.4166, 0.479], ["O", 0.166, 0.2953, 0.6621], ["Ti", 0.4867, 0.1906, 0.9192], ["Ti", 0.8222, 0.7622, 0.1026], ["Ti", 0.2916, 0.2099, 0.1204], ["O", 0.0006, 0.8717, 0.3932], ["O", 0.3875, 0.9015, 0.7169], ["Ti", 0.1664, 0.4249, 0.5782], ["Ti", 0.2044, 0.2599, 0.8207], ["O", 0.4726, 0.3642, 0.3237], ["O", 0.2146, 0.1014, 0.7701], ["O", 0.5192, 0.7705, 0.3907], ["O", 0.0093, 0.5659, 0.8358], ["Ti", 0.5496, 0.3271, 0.1838], ["O", 0.5014, 0.3631, 0.8647], ["Ti", 0.625, 0.4292, 0.9815], ["Ba", 0.0727, 0.0575, 0.5537], ["O", 0.7533, 0.6661, 0.2027], ["O", 0.4944, 0.9286, 0.1968], ["O", 0.5959, 0.0412, 0.5421], ["Ti", 0.8233, 0.2914, 0.8156], ["O", 0.4776, 0.805, 0.9372], ["Ti", 0.7031, 0.5574, 0.7689], ["O", 0.7331, 0.0331, 0.3372], ["Ti", 0.6312, 0.7338, 0.9253], ["N", 0.6777, 0.2817, 0.2854], ["O", 0.9523, 0.4386, 0.0608], ["Ti", 0.7295, 0.0918, 0.4873], ["N", 0.783, 0.4433, 0.8715], ["O", 0.5027, 0.0396, 0.9754], ["O", 0.2892, 0.3708, 0.1185], ["O", 0.8449, 0.9912, 0.5227], ["Ti", 0.349, 0.0598, 0.6971], ["O", 0.6697, 0.7322, 0.7757], ["O", 0.0075, 0.7191, 0.5961], ["N", 0.4922, 0.4584, 0.0837], ["Ti", 0.9064, 0.5513, 0.9534], ["Ti", 0.4032, 0.9316, 0.047], ["O", 0.1691, 0.5504, 0.6764], ["O", 0.5212, 0.6759, 0.1974], ["O", 0.2575, 0.2357, 0.2968], ["Ba", 0.5935, 0.8258, 0.5895], ["O", 0.1075, 0.8697, 0.1395], ["O", 0.7126, 0.4288, 0.1194], ["Ba", 0.4412, 0.1075, 0.3815], ["O", 0.1005, 0.0768, 0.3184], ["N", 0.3159, 0.5555, 0.2666], ["Ti", 0.312, 0.4019, 0.3215], ["O", 0.321, 0.5642, 0.9779], ["O", 0.9287, 0.2612, 0.2071], ["O", 0.2947, 0.8961, 0.3345], ["O", 0.6125, 0.4668, 0.6814], ["O", 0.0786, 0.286, 0.9036], ["O", 0.8698, 0.2133, 0.958], ["Ti", 0.8377, 0.903, 0.3636], ["O", 0.1488, 0.6167, 0.1229], ["O", 0.0103, 0.2511, 0.4415], ["O", 0.6836, 0.2357, 0.7608], ["O", 0.1714, 0.6734, 0.4023], ["O", 0.8535, 0.8873, 0.2003], ["Ti", 0.6386, 0.67, 0.3201], ["Ti", 0.1265, 0.7459, 0.0428], ["Ti", 0.0885, 0.2388, 0.2882], ["Ti", 0.3901, 0.6008, 0.1329], ["N", 0.3297, 0.2277, 0.9527], ["O", 0.7817, 0.6521, 0.9644], ["Ti", 0.1835, 0.9618, 0.2418], ["Ti", 0.1332, 0.5715, 0.2761], ["O", 0.542, 0.3, 0.5414], ["Ti", 0.5595, 0.312, 0.6961], ["O", 0.7059, 0.8452, 0.0217], ["Ti", 0.8998, 0.3402, 0.5119], ["O", 0.192, 0.7284, 0.887], ["O", 0.3631, 0.6604, 0.7631], ["O", 0.2888, 0.922, 0.939], ["Ti", 0.6487, 0.3699, 0.4238], ["O", 0.3379, 0.7727, 0.1241], ["O", 0.2724, 0.4144, 0.8298], ["Ti", 0.3664, 0.4058, 0.9744], ["N", 0.8175, 0.4208, 0.3929], ["O", 0.3063, 0.0717, 0.5541], ["O", 0.2888, 0.0333, 0.1415], ["O", 0.5892, 0.5755, 0.9057], ["O", 0.9701, 0.7116, 0.0303], ["O", 0.751, 0.7797, 0.4047], ["Ti", 0.3471, 0.8082, 0.8392], ["O", 0.6222, 0.5354, 0.3942], ["O", 0.127, 0.4118, 0.301], ["O", 0.4531, 0.1987, 0.1641], ["Ti", 0.2456, 0.5822, 0.8228], ["Ti", 0.987, 0.5856, 0.6708], ["Ba", 0.7081, 0.0594, 0.1122], ["O", 0.6092, 0.2576, 0.016], ["O", 0.9822, 0.6239, 0.3143], ["O", 0.0089, 0.4706, 0.5492], ["O", 0.9047, 0.3034, 0.6836], ["O", 0.7577, 0.2515, 0.5145], ["O", 0.829, 0.583, 0.6737], ["Ti", 0.9884, 0.2826, 0.0407]]}, "structure_after_r2scan": {"lattice_angstrom": [[10.975, -0.103, 0.197], [-0.103, 11.595, -0.35], [0.197, -0.35, 11.449]], "sites_fractional": [["O", 0.1206, 0.2005, 0.1215], ["Ti", 0.8099, 0.3775, 0.2616], ["Ti", 0.4154, 0.8141, 0.2468], ["Ti", 0.9956, 0.7234, 0.4317], ["O", 0.4313, 0.2033, 0.7261], ["O", 0.2941, 0.4269, 0.5061], ["O", 0.1783, 0.2614, 0.6546], ["Ti", 0.536, 0.2123, 0.9065], ["Ti", 0.827, 0.7647, 0.1149], ["Ti", 0.2955, 0.2285, 0.108], ["O", 0.9784, 0.8772, 0.408], ["O", 0.4009, 0.8951, 0.7057], ["Ti", 0.1965, 0.412, 0.6312], ["Ti", 0.2488, 0.2241, 0.7986], ["O", 0.4743, 0.3894, 0.3221], ["O", 0.2416, 0.0749, 0.7554], ["O", 0.5019, 0.7968, 0.3787], ["O", 0.9649, 0.5989, 0.8269], ["Ti", 0.5591, 0.3397, 0.1815], ["O", 0.5247, 0.3726, 0.8676], ["Ti", 0.6441, 0.4686, 0.9973], ["Ba", 0.0686, 0.0695, 0.5591], ["O", 0.7445, 0.6804, 0.2191], ["O", 0.5023, 0.925, 0.17], ["O", 0.5569, 0.0503, 0.5815], ["Ti", 0.8137, 0.2749, 0.8277], ["O", 0.5013, 0.8204, 0.9247], ["Ti", 0.7031, 0.5291, 0.7549], ["O", 0.7009, 0.0426, 0.3637], ["Ti", 0.6478, 0.7286, 0.9146], ["N", 0.6723, 0.2866, 0.2927], ["O", 0.9833, 0.4336, 0.0234], ["Ti", 0.702, 0.0966, 0.5168], ["N", 0.7773, 0.435, 0.868], ["O", 0.5444, 0.0597, 0.9637], ["O", 0.2796, 0.3838, 0.1045], ["O", 0.824, 0.0049, 0.5415], ["Ti", 0.3874, 0.0475, 0.6552], ["O", 0.7078, 0.701, 0.7659], ["O", 0.9663, 0.7005, 0.5888], ["N", 0.4898, 0.463, 0.0806], ["Ti", 0.9073, 0.5535, 0.9623], ["Ti", 0.4322, 0.9686, 0.0307], ["O", 0.1625, 0.5697, 0.6965], ["O", 0.5007, 0.6719, 0.1957], ["O", 0.2569, 0.248, 0.2977], ["Ba", 0.5651, 0.7669, 0.5947], ["O", 0.1057, 0.8752, 0.1212], ["O", 0.72, 0.4453, 0.1464], ["Ba", 0.4455, 0.106, 0.3563], ["O", 0.0897, 0.0826, 0.3144], ["N", 0.3063, 0.5531, 0.2897], ["Ti", 0.3023, 0.4059, 0.3473], ["O", 0.3161, 0.556, 0.9674], ["O", 0.9296, 0.275, 0.2016], ["O", 0.2837, 0.9074, 0.3063], ["O", 0.5994, 0.4482, 0.6556], ["O", 0.118, 0.2604, 0.8985], ["O", 0.8824, 0.204, 0.9549], ["Ti", 0.8166, 0.9132, 0.3819], ["O", 0.1551, 0.6037, 0.1339], ["O", 0.9785, 0.2505, 0.4401], ["O", 0.664, 0.2092, 0.7783], ["O", 0.1502, 0.6881, 0.4048], ["O", 0.8399, 0.8962, 0.2157], ["Ti", 0.6163, 0.6789, 0.3206], ["Ti", 0.1536, 0.738, 0.0523], ["Ti", 0.075, 0.2437, 0.2939], ["Ti", 0.357, 0.581, 0.1399], ["N", 0.3593, 0.2322, 0.9461], ["O", 0.7552, 0.6221, 0.0058], ["Ti", 0.1808, 0.9817, 0.2192], ["Ti", 0.1232, 0.5684, 0.2869], ["O", 0.5074, 0.2879, 0.5151], ["Ti", 0.5643, 0.2908, 0.6601], ["O", 0.7392, 0.8378, 0.0067], ["Ti", 0.8852, 0.3498, 0.538], ["O", 0.2088, 0.7292, 0.891], ["O", 0.3955, 0.6687, 0.7533], ["O", 0.3065, 0.9357, 0.935], ["Ti", 0.6192, 0.3914, 0.4318], ["O", 0.3154, 0.7515, 0.1173], ["O", 0.2928, 0.417, 0.7853], ["Ti", 0.379, 0.4049, 0.9555], ["N", 0.7988, 0.4242, 0.423], ["O", 0.3096, 0.0487, 0.5292], ["O", 0.3046, 0.0504, 0.1323], ["O", 0.583, 0.579, 0.8928], ["O", 0.9714, 0.695, 0.0469], ["O", 0.7342, 0.7887, 0.4215], ["Ti", 0.3598, 0.8194, 0.836], ["O", 0.6009, 0.5604, 0.4149], ["O", 0.1162, 0.4119, 0.3184], ["O", 0.4599, 0.214, 0.1598], ["Ti", 0.2755, 0.5857, 0.8145], ["Ti", 0.9877, 0.576, 0.667], ["Ba", 0.7395, 0.0737, 0.12], ["O", 0.6371, 0.278, 0.0185], ["O", 0.9594, 0.613, 0.3179], ["O", 0.037, 0.438, 0.5755], ["O", 0.9017, 0.2728, 0.6974], ["O", 0.7212, 0.2578, 0.5538], ["O", 0.8326, 0.5032, 0.649], ["Ti", 0.0138, 0.2782, 0.0236]]}, "run_times": ["r²SCAN and HSE06 on the channel's crystal in our DFT code (8 atoms): 8 s on 16 vCPUs (Intel Xeon).", "melt, quench and vibrations of the glass with PET-MAD, 6 runs (104 atoms): 1,143 to 1,700 s each on 4 vCPUs (Intel Xeon).", "r²SCAN relaxation of the glass in our DFT code, 6 runs (104 atoms): 230 to 716 s each on 16 vCPUs (AMD EPYC, Intel Xeon).", "levels of the glass in our DFT code, once with HSE06 and twice with dielectric-dependent PBE0, 6 runs (104 atoms): 308 to 1,973 s each on 16 vCPUs (AMD EPYC, Intel Xeon).", "melt and quench of the insulator on the channel with PET-MAD, 10 runs (280 atoms): 973 to 1,430 s each on 16 vCPUs (AMD EPYC, Intel Xeon).", "r²SCAN relaxation of the stack in our DFT code, 10 runs (376 atoms): 237 to 542 s each on 16 vCPUs (AMD EPYC, Intel Xeon)."]}